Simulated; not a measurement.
{"formula": "NaBaAs2", "space_group": "Pnma", "property": "orbital make-up of the electronic states", "method": {"name": "r²SCAN+rVV10, with Löwdin's projections of the states", "program": "our DFT code", "known_error": "In our tests on 61 crystals, our DFT code and VASP agreed within 0.05 eV on a centre and 1 point on a share nine times in ten, but another choice of orbitals often changes a share by 10 to 60% of itself, and typically moves a centre by 0.1 eV, or by 0.3 for an early metal's d and 0.7 for a metal's p."}, "notes": ["Our DFT code projects the states on free atoms' orbitals, made orthogonal by Löwdin's method, and our own script averages over energy, so counts and shares are approximate.", "A shell's centre is the mean energy of the middle 80% of its filled states, over all its element's atoms, and its marks are the means around their 10% and 90% points. Its count includes its share of the bonds, so a formally empty shell has one too.", "Energies are from the Fermi level, and states are counted down to −17 eV. A shell may have gaps between its marks, so its centre is a mean and needn't be a level. Weight in a distant band can pull a mark far out, and the centre too.", "Densities of states are of both spins, and are converged to about 5%, except beside narrow peaks and in dips. Those at the Fermi level are averaged over about 0.1 eV, so beside a steep edge they take in its tail.", "The rest of the states lies in shells that aren't named, such as most elements' outer s, or in no orbital, as between the atoms. Most metals' empty p shells aren't projected on, so their neighbours' counts and shares take in part of that weight.", "The empty d shell of Ba is projected on for the shares, and not for the counts.", "The d shell of Ba is wide enough to take in part of the neighbours' states, so its weight at the Fermi level can be too high.", "These states are calculated without spin–orbit coupling, which would split Ba 5p."], "values": {"filled_shells": {"Ba 5p": {"electrons_per_atom": 6.0, "centre_eV": -13.99, "lower_mark_eV": -14.3, "upper_mark_eV": -13.2}, "As 4s": {"electrons_per_atom": 1.8, "centre_eV": -10.63, "lower_mark_eV": -12.8, "upper_mark_eV": -6.6}, "As 4p": {"electrons_per_atom": 4.1, "centre_eV": -2.72, "lower_mark_eV": -6.1, "upper_mark_eV": -0.9}}, "states_at_the_fermi_level_per_eV_per_atom": 0.23, "mean_states_per_eV_per_atom_in_ranges_from_the_fermi_level": {"−1.5 to 0 eV": 0.35, "−0.3 to 0 eV": 0.26, "0 to 0.3 eV": 0.16, "0 to 1.5 eV": 0.34}, "shares_at_the_fermi_level_percent": {"As 4p": 73, "Ba 5d": 14, "As 4s": 6, "the rest": 7}, "states_at_the_fermi_level_per_eV_per_atom_of_its_element": {"Ba 5d": 0.13, "As 4s": 0.028, "As 4p": 0.34}}, "structure": {"cell": {"a": 8.555, "b": 4.628, "c": 11.264}, "sites": [["Na", "4c", 0.0049, 0.25, 0.1111], ["Ba", "4c", 0.1214, 0.25, 0.6298], ["As", "4c", 0.1791, 0.25, 0.3311], ["As", "4c", 0.2345, 0.25, 0.9147]], "relaxed_in": "r²SCAN+rVV10", "starting_structure": "a calculated one from the Alexandria database"}, "ground_state": {"method": "r²SCAN+rVV10", "program": "our DFT code", "energy_above_hull_meV_per_atom": 42, "magnetic_order": "none"}, "notes_on_the_results": {"notes": ["Within 1.5 eV of the Fermi level the density of states, per eV and atom and averaged over about 0.1 eV, is highest (0.74) at −1.45 eV. It stays above half of that from −2.63 to −0.98 eV, which reaches beyond those 1.5 eV. Within 1.5 eV of the Fermi level it is lowest (0.12) at +0.30 eV."]}, "run_times": {"this_property": ["Our DFT code, r²SCAN+rVV10 single point with density of states, 2 runs (16 atoms, 128 k-points, 672-point k-mesh for the density of states): 37 s to 1.7 min each on 16 vCPUs.", "Of these, the runs added for the analysis of the shells (methods run: r²SCAN+rVV10) used 27 vCPU-minutes.", "Of these, the runs added for the analysis of the Fermi level (methods run: r²SCAN+rVV10) used 9.9 vCPU-minutes.", "A calculation may also rest on runs that weren't added for it."]}}